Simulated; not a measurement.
{"formula": "GaAsO4", "space_group": "P3_121", "property": "the elastic constants, and the bulk, shear and Young's moduli", "method": {"name": "small strains, starting from the crystal as relaxed in rev-vdW-DF2", "program": "VASP 6.6.1", "run_in": "rev-vdW-DF2", "as_run": ["VASP strained the relaxed crystal, in rev-vdW-DF2."], "by_quantity": ["bulk modulus: rev-vdW-DF2, Hill's mean"], "in_general": "The cell is strained slightly along each independent direction, its atoms are relaxed, and the elastic constants are read from the stresses, in the ground state's own method and magnetic order. The moduli are Hill's means for a dense polycrystal at 0 K. They say how a perfect crystal gives at first, and nothing of when it yields or breaks. Our DFT code, VASP or ABINIT gives the forces and stresses, and our own scripts fit the constants to them. Outside our DFT code they also relax the atoms, and they correct VASP's stress for its cutoff."}, "notes": ["VASP strained the relaxed crystal, in rev-vdW-DF2."], "values": {"bulk_modulus_in_GPa": 37, "shear_modulus_in_GPa": 21, "Young's_modulus_in_GPa": 54}, "structure": {"cell": {"a": 4.99, "c": 11.518}, "sites": [["Ga", "3a", 0.4489, 0, "1/3"], ["As", "3b", 0.4468, 0, "5/6"], ["O", "6c", 0.0711, 0.678, 0.285], ["O", "6c", 0.093, 0.7002, 0.7968]], "relaxed_in": "rev-vdW-DF2", "starting_structure": "a measured one from the Crystallography Open Database"}, "notes_on_the_results": {"notes": ["Elastic constants in GPa (atoms relaxed under strains of about 1%, x along a and y in the plane of a and b): C₁₁ = 53.8, C₁₂ = 22.3, C₁₃ = 24.4, C₃₃ = 95.9, C₄₄ = 26.0, C₁₄ = −2.3.", "A polycrystal, by Hill's mean: bulk modulus 37.2 GPa, shear modulus 21.4 GPa, Young's modulus 53.9 GPa, Poisson's ratio 0.26."]}, "run_times": {"this_calculation": ["The learned potential PET-OMat, finite-difference Hessian to precondition DFT's relaxation, 5 runs (18 atoms): 9 to 18 s each on 4 vCPUs (Intel Xeon), summing to 69 s.", "VASP, rev-vdW-DF2 relaxation in a fixed cell for the elastic constants, 5 runs (18 atoms, 72 k-points): from 84 s (2 steps) to 4.3 min (4 steps) on 32 vCPUs, summing to 17 min.", "Together these used 9.1 vCPU-hours."]}}